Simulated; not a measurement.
{"formula": "RbGdTe4", "space_group": "P4/nbm", "property": "altermagnetism and spin splitting", "method": {"name": "r²SCAN+rVV10", "program": "dft", "known_error": "Its classing of a given order agreed with a second analysis for all 137 antiferromagnets in our tests, so it is as sure as the calculated order and structure."}, "notes": ["In the calculated order, spins are opposed in half of the Gd–Gd pairs at 4.86 Å and in all at 6.87 Å. The real crystal's pattern can be another.", "The values leave out spin–orbit coupling.", "The remaining notes are on the crystal's structure and ground state.", "r²SCAN+rVV10 can choose the wrong magnetic order, or give one to a crystal that really has none."], "caution": "The crystal's structure or ground state is in some doubt; see the notes after the results.", "values": {"is_altermagnet": false, "largest_spin_moment_within_a_sphere_μB": 7.07}, "structure": {"origin_choice": 2, "cell": {"a": 6.871, "c": 8.988}, "sites": [["Rb", "2a", 0.25, 0.25, 0], ["Gd", "2b", 0.25, 0.25, 0.5], ["Te", "8m", 0.1061, 0.8939, 0.2949]], "relaxed_in": "r²SCAN+rVV10", "starting_structure": "a measured one from the Crystallography Open Database"}, "ground_state": {"method": "r²SCAN+rVV10", "program": "dft", "energy_above_hull_meV_per_atom": 0, "magnetic_order": "antiferromagnetic"}, "notes_on_the_results": {"notes": ["It isn't an altermagnet, since a translation takes one spin's atoms to the other's, which makes the two spins' bands the same at every k-point. None of the orders that were searched is one.", "The remaining notes are on the crystal's structure and ground state.", "In r²SCAN+rVV10, a gap as narrow as this crystal's is often half the real one, or less."]}}